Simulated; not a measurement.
{"formula": "CaCu3Ti4O12", "space_group": "Im-3", "property": "orbital make-up of the electronic states", "method": {"name": "r²SCAN, with Löwdin's projections of the states", "program": "our DFT code", "known_error": "In our tests on 61 crystals, our DFT code and VASP agreed within 0.05 eV on a centre and 1 point on a share nine times in ten, but another choice of orbitals often changes a share by 10 to 60% of itself, and typically moves a centre by 0.1 eV, or by 0.3 for an early metal's d and 0.7 for a metal's p."}, "notes": ["Our DFT code projects the states on free atoms' orbitals, made orthogonal by Löwdin's method, and our own script averages over energy, so counts and shares are approximate.", "A shell's centre is the mean energy of the middle 80% of its filled states, over all its element's atoms, and its marks are the means around their 10% and 90% points. Its count includes its share of the bonds, so a formally empty shell has one too.", "What a shell has below the lowest energy that is counted, as in the 2s bands of N, O and F, is left out, so its count can be short.", "Energies are from the valence-band top, and states are counted down to −12 eV. A shell may have gaps between its marks, so its centre is a mean and needn't be a level. Weight in a distant band can pull a mark far out, and the centre too.", "The shares of the highest filled and the lowest empty state are means over any states that are degenerate with them. Those within 0.3 eV can differ, since a flatter band nearby can outweigh that state.", "The rest of the states lies in shells that aren't named, such as most elements' outer s, or in no orbital, as between the atoms. Most metals' empty p shells aren't projected on, so their neighbours' counts and shares take in part of that weight.", "The empty d shell of Ca is projected on for the shares, and not for the counts.", "The d shell of Ca is wide enough to take in part of the neighbours' states, so its weight in the filled states can be too high.", "The remaining notes are on the crystal's structure and ground state.", "r²SCAN can choose the wrong magnetic order, or give one to a crystal that really has none."], "caution": "The crystal's structure or ground state is in some doubt; see the notes after the results.", "values": {"filled_shells": {"Cu 3d": {"electrons_per_atom": 9.2, "centre_eV": -2.12, "lower_mark_eV": -4.7, "upper_mark_eV": -0.7}, "Ti 3d": {"electrons_per_atom": 1.9, "centre_eV": -4.02, "lower_mark_eV": -5.6, "upper_mark_eV": -1.5}, "O 2p": {"electrons_per_atom": 5.0, "centre_eV": -3.31, "lower_mark_eV": -5.4, "upper_mark_eV": -1.1}}, "shares_within_0.3_eV_of_the_valence_band_top_percent": {"O 2p": 55, "Cu 3d": 33, "Ti 3d": 9, "the rest": 3}, "shares_within_0.3_eV_of_the_conduction_band_bottom_percent": {"Cu 3d": 49, "Ti 3d": 27, "O 2p": 20, "the rest": 3}, "shares_of_the_highest_filled_state_percent": {"O 2p": 61, "Cu 3d": 30, "Ti 3d": 6, "the rest": 3}, "shares_of_the_lowest_empty_state_percent": {"Cu 3d": 50, "Ti 3d": 35, "O 2p": 12, "the rest": 3}}, "structure": {"cell": {"a": 7.387}, "sites": [["Ca", "2a", 0, 0, 0], ["Cu", "6b", 0, 0.5, 0.5], ["Ti", "8c", 0.25, 0.25, 0.25], ["O", "24g", 0, 0.1777, 0.3032]], "relaxed_in": "r²SCAN", "starting_structure": "a measured one from the Crystallography Open Database"}, "ground_state": {"method": "r²SCAN", "program": "our DFT code", "energy_above_hull_meV_per_atom": 11, "magnetic_order": "antiferromagnetic"}, "notes_on_the_results": {"notes": ["The remaining notes are on the crystal's structure and ground state.", "Without a U, the gap in r²SCAN of a compound with moments on an open d shell can be several times too narrow."]}, "run_times": {"this_property": ["Our DFT code, r²SCAN single point with density of states, 2 runs (40 atoms, 4×4×4 k-mesh, 8×8×8 k-mesh for the density of states, spin-polarised): 35 to 67 s each on 16 vCPUs (AMD EPYC).", "Of these, the runs added for the analysis of the shells used 18 vCPU-minutes.", "Of these, the runs added for the analysis of the band edges used 9.3 vCPU-minutes."]}}